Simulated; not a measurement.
{"formula": "Rb4KCu3F12", "space_group": "I4/mmm", "property": "relaxed structure and formation energy", "method": {"name": "r²SCAN", "program": "dft", "known_error": "On oxides and halides in our tests, it missed measured formation enthalpies by 0.07 eV per atom and volumes by 1% on average. Its competing phases and elements may have used any of our builds. Put on one zero, their energies agreed within 0.13 meV per atom in nine of ten, but about one magnetic run in fifty ended in another state."}, "notes": ["A learned potential took the relaxation's first steps, and DFT finished it. No distortion of lower symmetry was looked for, except any that an order of spins or orbitals brings, so the crystal may be unstable against one.", "The hull is built from a list of measured and predicted phases of these elements, in the same method. Most of those were relaxed by a learned potential and then loosely by DFT, which in a few left the potential's cell as it was.", "In our tests the cohesive energies of 22 transition metals missed by 0.4 eV per atom on average, and a compound carries its elements' errors in proportion.", "A label such as Cu1 counts that element's sites, in the structure's order.", "The formation energy is relative to bcc Rb, bcc K, fcc Cu and F₂ molecules.", "Our list of phases has no other structure of this formula, so none was compared.", "r²SCAN can choose the wrong magnetic order, or give one to a crystal that really has none."], "caution": "Some of these results are doubtful; see the notes after them.", "values": {"formation_energy_eV_per_atom": -2.473, "energy_above_hull_meV_per_atom": 6, "cohesive_energy_eV_per_atom": 3.78, "band_gap_eV": 0.53, "density_g_per_cm3": 4.37, "volume_Å3_per_atom": 15.21, "magnetic_order": "antiferromagnetic", "kind_of_order_is_decided_in_this_method": true, "net_moment_μB_per_formula_unit": 0.0, "dimensions_of_bonding": 3, "is_polar": false, "nearest_neighbours_Å": {"Cu–F": 1.82, "K–F": 2.36, "Rb–F": 2.99}, "neighbours": {"Rb": "12 F at 2.99 to 3.02 Å [RbF₁₂ cuboctahedron]", "K": "6 F (2 at 2.36 and 4 at 2.44 Å) [KF₆ octahedron]", "Cu1": "6 F (2 at 1.84 and 4 at 1.98 Å) [CuF₆ octahedron]", "Cu2": "6 F (2 at 1.82, 2 at 2.10 and 2 at 2.27 Å, the nearest two 180° apart) [CuF₆ octahedron, uneven bonds]", "F1": "2 Cu at 2.10 Å (180° apart) and 4 Rb at 3.01 Å", "F2 and F3": "1 Cu at 1.82 to 1.84 Å, 1 K at 2.36 to 2.44 Å and 4 Rb at 3.00 to 3.02 Å", "F4": "2 Cu at 1.98 and 2.27 Å (180° apart) and 4 Rb at 2.99 Å"}, "shortest_distances_of_other_pairs_Å": {"Rb–K": 3.67, "Rb–Cu": 3.67}, "lowest_mixture_of_other_formulas": [{"formula": "RbCuF3", "space_group": "I4/mcm", "share_of_atoms": 0.5, "formation_energy_eV_per_atom": -2.38, "structure_is_from": "the Materials Project"}, {"formula": "Rb2KCuF6", "space_group": "Fm-3m", "share_of_atoms": 0.5, "formation_energy_eV_per_atom": -2.579, "structure_is_from": "the Materials Project"}], "energy_above_that_mixture_meV_per_atom": 6}, "structure": {"cell": {"a": 8.517, "c": 8.387}, "sites": [["Rb", "8f", 0.25, 0.25, 0.25], ["K", "2a", 0, 0, 0], ["Cu", "2b", 0, 0, 0.5], ["Cu", "4c", 0, 0.5, 0], ["F", "4d", 0, 0.5, 0.25], ["F", "4e", 0, 0, 0.2812], ["F", "8i", 0.2864, 0, 0], ["F", "8j", 0.267, 0.5, 0]], "relaxed_in": "r²SCAN", "before_relaxation": {"source": "a calculated one from the Alexandria database", "space_group": "Im-3m", "cell": {"a": 8.601}, "sites": [["Rb", "8c", 0.25, 0.25, 0.25], ["K", "2a", 0, 0, 0], ["Cu", "6b", 0, 0.5, 0.5], ["F", "12d", 0.25, 0, 0.5], ["F", "12e", 0.2844, 0, 0]]}}, "notes_on_the_results": {"notes": ["The crystal's relaxation began in space group Im-3m with 20 atoms in the primitive cell, and didn't keep that symmetry.", "Through its 6 F, each Cu shares corners with 4 Cu (Cu–F–Cu 180°). That count leaves out Rb and K.", "Against the structure on which the magnetic orders were first compared, the lowest one's relaxation shifts atoms by up to 0.14 Å.", "Whether the band gap is direct is left open, since the calculated cell, of 40 atoms, is nearly 4 copies of a smaller one, whose bands it folds together.", "Without a U, the gap in r²SCAN of a compound with moments on an open d shell can be several times too narrow."]}, "run_times": {"relaxation_and_ground_state": ["The learned potential PET-MAD, first guess at the structure, which DFT may not use (20 atoms): 16 s on 4 vCPUs (AMD EPYC).", "r²SCAN single point, 5 runs (20 atoms): from 10 s (5×5×5 k-mesh, light settings) to 19 s (108 k-points, spin-polarised, light settings) on 4 vCPUs (Intel Xeon), summing to 81 s.", "r²SCAN single point, 12 runs (spin-polarised): from 6 s (40 atoms, 54 k-points, light settings) to 1.9 min (40 atoms, 256 k-points) on 16 vCPUs, summing to 5.1 min.", "r²SCAN relaxation, 4 runs (spin-polarised): from 16 s (20 atoms, 5×5×5 k-mesh, 5 steps) to 44 s (40 atoms, 256 k-points, 5 steps) on 16 vCPUs, summing to 1.7 min.", "r²SCAN single point with band energies, 2 runs (40 atoms, 256 k-points, spin-polarised): 84 s (bands at 11 k-points) and 1.9 min (bands at 46 k-points) on 16 vCPUs (Intel Xeon).", "Together these used 2.8 vCPU-hours."]}}